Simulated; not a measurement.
{"formula": "Ta2Pd3Se8", "space_group": "Pbam", "property": "point defect", "of": {"defect": "W on Ta's site"}, "method": {"name": "DD-RSH-CAM supercell at one k-point, with the atoms held where r²SCAN left them after a search in PBEsol, and corrected for its size", "program": "VASP 6.6.1, with our DFT code for the band gap and the permittivities, and pydefect 0.10.1 for the correction", "known_error": "Seventeen donors' levels were 0.19 eV from measured ones on average, but the six deeper than 0.1 eV were 0.4 off and the worst 1.7."}, "notes": ["Charges from +1 to −1 were calculated, in a supercell of 78 atoms whose images lie 10.7 Å apart. There, at one mean-value k-point, away from Γ, VASP relaxed ten defect structures with PBEsol, and then, with r²SCAN, the best at each charge that the defect held. A relaxation stops, often at its first step in the second functional, once it is predicted to gain under 4 meV more in the first or 8 meV in the second, and that gain is counted. One that runs out of steps may have up to 50 meV left. The size correction (after Kumagai and Oba) uses a static permittivity of 11.5 to 17.7 by axis.", "Only the nearest neighbours are listed, so longer bonds may be left out."], "values": {"host_band_gap_eV": 1.25, "stable_charges": [1, 0], "transition_levels": [{"charges": "+1/0", "above_valence_band_eV": 0.84, "below_conduction_band_eV": 0.41}]}, "structure": {"cell": {"a": 11.053, "b": 15.456, "c": 3.583}, "sites": [["Pd", "2a", 0, 0, 0], ["Pd", "4g", 0.1406, 0.2782, 0], ["Ta", "4h", 0.2007, 0.8769, 0.5], ["Se", "4g", 0.0322, 0.8434, 0], ["Se", "4g", 0.2223, 0.9996, 0], ["Se", "4h", 0.0679, 0.3759, 0.5], ["Se", "4h", 0.2334, 0.7134, 0.5]], "relaxed_in": "r²SCAN", "starting_structure": "a calculated one from the Materials Project"}, "ground_state": {"method": "r²SCAN", "program": "our DFT code", "energy_above_hull_meV_per_atom": 0, "magnetic_order": "none"}, "notes_on_the_results": {"notes": ["VASP then ran DD-RSH-CAM on two of the defect's structures and on the perfect cell, with the atoms held. Those are the states that were stable in r²SCAN or might become so, with any other spin that lay lowest in PBEsol but that neither of the two could hold, and the hybrid hasn't tested any other charge. The valence-band top is the perfect cell's highest level, moved by r²SCAN's step from its k-point to the true top, and the gap of 1.3 eV is DD-RSH-CAM's by our DFT code. These values leave out spin–orbit coupling, which narrows the ground state's gap by 0.02 eV. DD-RSH-CAM's share of exact exchange falls from 100% at short range to 8% at long range, which is the inverse of the crystal's electronic permittivity, and is half way between at 0.4 Å. Where a band edge is made of d levels whose shell isn't full, DD-RSH-CAM's gap can be far too wide: by 1 to 3 eV in the monoxides from MnO to NiO (Liu et al., 2020, J. Phys.: Condens. Matter 32, 015502). In our tests it is 0.7 eV too wide in TiO₂, whose shell is empty, and in LiCoO₂, whose cobalt has no moment, it is 6.5 eV where HSE06 gives 4.2.", "As the Fermi level rises through the gap, the defect's charge goes from +1 to 0. (+1/0) lies 0.84 eV above the valence-band top and 0.41 eV below the conduction-band bottom. No negative state was found to be stable in the gap.", "Counting from the valence-band top, the study from r²SCAN's energies, in HSE06's gap of 1.2 eV, has (+1/0) at 0.99 eV. That puts (+1/0) 0.25 eV below HSE06's conduction-band bottom.", "At a charge of +1, it has 6 Se at 2.50 to 2.59 Å and 2 Pd at 2.92 Å, where Ta had 6 Se at 2.55 to 2.64 Å and 2 Pd at 2.93 Å. At a charge of 0, with one unpaired electron and 73% of the atoms' spin on one W, it has 6 Se at 2.52 to 2.58 Å and 2 Pd at 2.95 Å, where Ta had 6 Se at 2.55 to 2.64 Å and 2 Pd at 2.93 Å.", "Where W has a partly filled d or f shell, its levels are less sure, since its structures and spins come from semilocal functionals, and a hybrid too can misplace such a shell. This method has missed carriers that trap themselves on low-spin Co in its oxides, so it may miss one on Pd here, and a level near a band edge may in truth be deeper. At a charge of −1 the extra electrons spread widely from each of the search's usual starting structures that settled in PBEsol, whose conduction band lies too low. So four distorted starting structures were relaxed again at a k-point where that band lies 0.41 eV higher. None gave a settled structure with those electrons localised in the gap. A DX centre isn't ruled out.", "The remaining notes are on the crystal's structure and ground state.", "At its size, the gap in r²SCAN is typically 20 to 40% too narrow, by our tests, and can be under half the real one."]}, "run_times": {"this_property": ["Our DFT code, r²SCAN DFPT permittivity and Born charges with their ground state (26 atoms, 40 k-points, 144-point k-mesh for the density and further k-points of its own for the field's response): 3.8 min on 16 vCPUs (AMD EPYC).", "Our DFT code, RPA@r²SCAN dielectric matrix at one q-point with its ground state (26 atoms, 3 k-points, 2,554 empty bands, 100 eV screening cutoff): 2.5 min on 16 vCPUs (AMD EPYC).", "Our DFT code, DD-RSH-CAM single point, 2 runs (26 atoms, 24 k-points): 5.9 to 7.0 min each on 32 vCPUs (AMD EPYC).", "Our DFT code, DD-RSH-CAM's screened stand-in single point with band energies (26 atoms, 24 k-points, bands at 5 k-points): 10 min on 32 vCPUs (AMD EPYC).", "Our DFT code, r²SCAN single point (26 atoms, 20 k-points): 28 s on 4 vCPUs (AMD EPYC).", "Our DFT code, HSE06 single point with band energies (26 atoms, 24 k-points, bands at 5 k-points): 6.0 min on 32 vCPUs (AMD EPYC).", "Our DFT code, HSE06 single point (26 atoms, 24 k-points): 4.1 min on 32 vCPUs (AMD EPYC).", "Our DFT code, r²SCAN single point with band energies (26 atoms, 32 k-points, bands at 4 k-points): 44 s on 4 vCPUs (AMD EPYC).", "Our DFT code, r²SCAN DFPT Γ-point phonons, permittivity and Born charges with their ground state (26 atoms, 40 k-points, 144-point k-mesh for the density and further k-points of its own for the field's response): 18 s on one H100 GPU.", "pydefect, finite-size charge corrections, 10 runs: 2 to 3 s each on 4 vCPUs, summing to 21 s.", "Its runs, timed or not, include those on the perfect crystal, and the semilocal search for the defect's structures."]}}